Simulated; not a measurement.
{"formula": "C10H9NO", "space_group": "P2_1", "property": "relaxed structure and formation energy", "method": {"name": "r²SCAN+rVV10", "program": "dft", "known_error": "On molecular and organic crystals with hydrogen in our tests, none with a Hubbard U, it put 14 formation energies 0.1 eV per atom below their measured enthalpies, and made volumes 5% too small, on average. Its competing phases and elements may have used any of our builds. Put on one zero, their energies agreed within 0.13 meV per atom in nine of ten, but about one magnetic run in fifty ended in another state."}, "notes": ["The hull is built from a list of measured and predicted phases of these elements, in the same method. Most of those were relaxed by a learned potential and then loosely by DFT, which in a few left the potential's cell as it was.", "The formation energy leaves out zero-point energy, which matters with so much hydrogen.", "The cohesive energy is relative to free atoms, and not to free molecules.", "An organic compound can lie far above the hull and still keep, since its bonds change only over high barriers.", "The groups are judged by their atoms' distances, and leave out bonds to metals.", "A label such as C1 counts that element's sites, in the structure's order.", "The formation energy is relative to graphite, H₂ molecules, O₂ molecules and N₂ molecules.", "Our list of phases has no other structure of this formula, so none was compared.", "In a crystal of molecules, the gap in r²SCAN+rVV10 was typically 35 to 45% narrower than by G₀W₀ in our tests."], "structure": {"cell": {"a": 7.089, "b": 5.411, "c": 10.179, "beta": 99.35}, "sites": [["C", "2a", 0.146, 0.0155, 0.3722], ["C", "2a", 0.1756, 0.0151, 0.5104], ["C", "2a", 0.2084, 0.8177, 0.3033], ["C", "2a", 0.2221, 0.2042, 0.0208], ["C", "2a", 0.2492, 0.0319, 0.8022], ["C", "2a", 0.2705, 0.8171, 0.5809], ["C", "2a", 0.2973, 0, 0.9529], ["C", "2a", 0.3013, 0.619, 0.3728], ["C", "2a", 0.3074, 0.8097, 0.7288], ["C", "2a", 0.3336, 0.6194, 0.5108], ["H", "2a", 0.0753, 0.1702, 0.3174], ["H", "2a", 0.095, 0.059, 0.7731], ["H", "2a", 0.1244, 0.1696, 0.5624], ["H", "2a", 0.1831, 0.8155, 0.1956], ["H", "2a", 0.2361, 0.8273, 0.9828], ["H", "2a", 0.3167, 0.1987, 0.77], ["H", "2a", 0.3462, 0.4638, 0.3182], ["H", "2a", 0.4085, 0.4682, 0.5664], ["H", "2a", 0.4517, 0.9923, 0.9865], ["O", "2a", 0.3815, 0.6299, 0.789], ["N", "2a", 0.1621, 0.3699, 0.0725]], "relaxed_in": "r²SCAN+rVV10", "before_relaxation": {"source": "a measured one from the Crystallography Open Database", "space_group": "P2_1", "cell": {"a": 7.524, "b": 5.545, "c": 10.298, "beta": 99.85}, "sites": [["C", "2a", 0.1469, 0, 0.3762], ["C", "2a", 0.1758, 0.0027, 0.5132], ["C", "2a", 0.2101, 0.8044, 0.3119], ["C", "2a", 0.2224, 0.2104, 0.0188], ["C", "2a", 0.2462, 0.0336, 0.8031], ["C", "2a", 0.2686, 0.82, 0.5853], ["C", "2a", 0.2918, 0.0047, 0.9528], ["C", "2a", 0.3008, 0.6238, 0.3829], ["C", "2a", 0.3041, 0.815, 0.7328], ["C", "2a", 0.3322, 0.6276, 0.5188], ["H", "2a", 0.0865, 0.1264, 0.3282], ["H", "2a", 0.1172, 0.0567, 0.7773], ["H", "2a", 0.1314, 0.1304, 0.5567], ["H", "2a", 0.1899, 0.7982, 0.2203], ["H", "2a", 0.2389, 0.8566, 0.9787], ["H", "2a", 0.3063, 0.1758, 0.7768], ["H", "2a", 0.3428, 0.4946, 0.3391], ["H", "2a", 0.3954, 0.5024, 0.5659], ["H", "2a", 0.4216, 0.9942, 0.9796], ["O", "2a", 0.3785, 0.6462, 0.7936], ["N", "2a", 0.1669, 0.3679, 0.0703]]}}, "values": {"formation_energy_eV_per_atom": -0.079, "energy_above_hull_meV_per_atom": 208, "cohesive_energy_eV_per_atom": 5.11, "band_gap_eV": 3.36, "gap_is_direct": false, "least_direct_gap_eV": 3.51, "density_g_per_cm3": 1.37, "volume_Å3_per_atom": 9.17, "magnetic_order": "none", "covalent_groups_of_non_metals_per_formula_unit": {"C10H9NO": 1}, "dimensions_of_bonding": 0, "is_polar": true, "nearest_neighbours_Å": {"C–H": 1.08, "C–N": 1.16, "C–O": 1.22, "C–C": 1.39}, "neighbours": {"C1, C2, C3, C8 and C10": "1 H at 1.08 Å and 2 C at 1.39 to 1.40 Å (C–C–C 120°)", "C4": "1 N at 1.16 Å and 1 C at 1.45 Å (N–C–C 179°)", "C5 and C7": "2 H at 1.09 to 1.10 Å (106 to 108° apart) and 2 C at 1.45 to 1.53 Å (C–C–C 111 to 112°)", "C6": "3 C (2 at 1.40 and 1 at 1.49 Å)", "C9": "1 O at 1.22 Å and 2 C at 1.49 and 1.51 Å", "H1, H2, H3, H4, H5, H6, H7, H8 and H9": "1 C at 1.08 to 1.10 Å", "O": "1 C at 1.22 Å", "N": "1 C at 1.16 Å"}, "lowest_mixture_of_other_formulas": [{"formula": "C", "share_of_atoms": 0.429}, {"formula": "NH3·H2O", "space_group": "Pbca", "share_of_atoms": 0.333, "formation_energy_eV_per_atom": -0.675}, {"formula": "CH4", "space_group": "I-43m", "share_of_atoms": 0.238, "formation_energy_eV_per_atom": -0.258, "structure_is_from": "the Materials Project"}], "energy_above_that_mixture_meV_per_atom": 208}, "measured": ["Measured at an unlisted temperature: a = 7.524 Å, b = 5.545 Å, c = 10.298 Å and β = 99.85° (Wu et al., Organic Chemistry Frontiers, 2018; COD 1554367). The relaxed volume is 9.0% smaller. In the measured cell, the relaxed fractional coordinates put every atom but H within 0.12 Å of its measured place, and every H within 0.28 Å. A measured place of H is often rough, above all where it was found with X-rays, which hardly see H and put it too near the atom that it is bonded to.", "Measured: volume 10.08 Å³/atom (293 K, diffraction)."], "notes_on_the_results": {"notes": ["DFT reaches this structure both by itself and after a learned potential has taken the relaxation's first steps. No distortion of lower symmetry was looked for, except any that an order of spins or orbitals brings, so the crystal may be unstable against one.", "Its volume ends 9% smaller than in the measured structure from which it began. The calculation leaves out thermal and zero-point expansion.", "The strongest bonds, judged by their lengths, form separate C₁₀H₉ON groups, and the shortest contact between those is H–H at 2.26 Å. Between atoms other than H it is C–O at 3.17 Å.", "No moments survive from a start with parallel spins.", "The band gap is indirect, from Γ to a point near k = (0, 0.41, 0.3). The least direct gap lies at a point near k = (0, 0.41, 0.3). Here k is in the reciprocal axes of the conventional cell."]}, "run_times": {"relaxation_and_ground_state": ["The learned potential PET-MAD, first guess at the structure, which DFT may not use (42 atoms): 23 s on 4 vCPUs (Intel Xeon).", "r²SCAN+rVV10 single point, 2 runs (42 atoms, 24 k-points, spin-polarised): 9 to 10 s each on 16 vCPUs (AMD EPYC).", "r²SCAN+rVV10 relaxation, 4 runs (42 atoms): from 8 s (32 k-points, 2 steps) to 18 s (120 k-points, 2 steps) on 16 vCPUs (AMD EPYC), summing to 59 s.", "r²SCAN+rVV10 single point with band energies, 2 runs (42 atoms, 32 k-points): 9 s (bands at 21 k-points) and 17 s (bands at 85 k-points) on 16 vCPUs (AMD EPYC).", "Together these used 29 vCPU-minutes."]}}